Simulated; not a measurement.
{"formula": "NiZr2S4", "space_group": "Cm", "property": "lattice thermal conductivity", "of": {"temperature_K": 300}, "method": {"name": "the phonons' Boltzmann equation with three-phonon, four-phonon and isotope scattering, and wave-like tunnelling between branches, on forces from r²SCAN", "program": "The DFT code, phono3py 4.13 and FourPhonon 1.3, with our own scripts for the force constants", "known_error": "In our test of r²SCAN near 300 K on 44 crystals that are bonded in three dimensions, it lay typically 13% above single crystals' measured values and 50% above polycrystals', and one in ten was off by a factor of 2."}, "notes": ["The crystal is taken as perfectly ordered, and any mixing of its elements on one kind of site, as in a solid solution, would usually lower the conductivity, and greatly if their masses differ widely.", "The conductivity is a mean over directions, for the perfect lattice as it is at 0 K, whether or not that survives to this temperature.", "The force constants were fitted to the forces in 206 randomly displaced supercells, without the long-range forces of Born charges, for which the crystal's gap in r²SCAN is too narrow.", "The strongest bonds set the cubic forces' share, which says little of a loosely held atom.", "The carriers' medians are weighted by the heat that each mode carries, and that of the free path needn't be the product of the other two. These medians follow whichever modes still carry the heat, so more scattering can raise them.", "Branches are counted from the lowest at each wavevector.", "The phonons' mesh has 1,530 wavevectors, and a listed mode's share of the heat is that of all its equivalent wavevectors together. The modes nearest Γ also stand for the longer waves that the mesh misses, so their shares, and those of the lowest frequencies, depend on the mesh.", "Tunnelling between branches is in the conductivity, and is left out of the shares of the heat and of the medians.", "The grains' walls are taken to scatter every phonon. The values by axis within one grain include tunnelling.", "An element's sites are numbered in the order in which the structure lists them.", "Wavevectors q are in the reciprocal axes of the conventional cell."], "caution": "The crystal's structure or ground state is in some doubt; see the notes after the results.", "values": {"conductivity_W_per_m_K": 10, "conductivity_by_axis_W_per_m_K": {"a": 7.7, "b": 13, "c": 10}, "principal_conductivities_W_per_m_K": [6.8, 10, 13], "isotopically_pure_conductivity_W_per_m_K": 10, "conductivity_in_100_nm_grains_W_per_m_K": 4.9, "conductivity_by_axis_within_one_100_nm_grain_W_per_m_K": {"a": 3.2, "b": 7.0, "c": 5.0}, "frequency_below_which_heat_is_carried_in_100_nm_grains_cm-1": {"50%": 71, "90%": 130}, "percent_of_heat_by_the_lowest_three_branches_in_100_nm_grains": 81, "lattice_thermal_diffusivity_mm2_per_s": 5.2, "isochoric_heat_capacity_MJ_per_m3_K": 1.92, "heat_carriers": {"median_free_path_nm": 100, "median_speed_km_per_s": 3.0, "median_lifetime_ps": 31, "percent_of_heat_capacity_that_carries_half_the_heat": 0.83}, "frequency_below_which_heat_is_carried_cm-1": {"50%": 52, "90%": 108}, "percent_of_heat_by_frequency_cm-1": {"0 to 20": 9, "20 to 40": 25, "40 to 60": 24, "60 to 80": 22, "80 to 100": 9, "100 to 120": 4, "120 to 140": 3, "over 140": 4}, "percent_of_heat_by_branch": {"1": 35, "2": 28, "3": 27, "4": 4, "5": 2, "6": 1, "7 to 21": 3}, "modes_that_carry_the_most_heat": [{"branch": 1, "at": "q = (0, 1/17, 0)", "equivalent_wavevectors": 2, "frequency_cm-1": 14, "speed_km_per_s": 2.6, "lifetime_ps": 550, "percent_of_heat": 2.6}, {"branch": 3, "at": "q = (1/5, 0, −1/9)", "equivalent_wavevectors": 2, "frequency_cm-1": 35, "speed_km_per_s": 5.6, "lifetime_ps": 96, "percent_of_heat": 2.4}, {"branch": 3, "at": "q = (1/5, 1/17, 0)", "equivalent_wavevectors": 4, "frequency_cm-1": 40, "speed_km_per_s": 5.1, "lifetime_ps": 72, "percent_of_heat": 2.3}, {"branch": 3, "at": "q = (0, 1/17, 0)", "equivalent_wavevectors": 2, "frequency_cm-1": 33, "speed_km_per_s": 6.1, "lifetime_ps": 70, "percent_of_heat": 1.8}, {"branch": 2, "at": "q = (1/5, 0, 0)", "equivalent_wavevectors": 2, "frequency_cm-1": 14, "speed_km_per_s": 2.6, "lifetime_ps": 370, "percent_of_heat": 1.7}, {"branch": 3, "at": "q = (0, 1/17, 1/9)", "equivalent_wavevectors": 4, "frequency_cm-1": 47, "speed_km_per_s": 5.5, "lifetime_ps": 41, "percent_of_heat": 1.6}, {"branch": 1, "at": "q = (1/5, 0, 0)", "equivalent_wavevectors": 2, "frequency_cm-1": 14, "speed_km_per_s": 2.5, "lifetime_ps": 330, "percent_of_heat": 1.5}, {"branch": 3, "at": "q = (1/5, 1/17, −1/9)", "equivalent_wavevectors": 4, "frequency_cm-1": 48, "speed_km_per_s": 5.6, "lifetime_ps": 35, "percent_of_heat": 1.4}], "heat_capacity_weighted_anharmonic_linewidth_percent_of_frequency": 1.3, "cubic_forces_at_classical_thermal_displacements_percent_of_harmonic": 18, "four_phonon_percent_of_heat_carrying_phonons_scattering": 4, "tunnelling_percent_of_conductivity": 1}, "structure": {"cell": {"a": 13.239, "b": 3.687, "c": 6.316, "beta": 118.49}, "sites": [["Ni", "2a", 0, 0, 0], ["Zr", "2a", 0.1767, 0, 0.8499], ["Zr", "2a", 0.6725, 0, 0.3342], ["S", "2a", 0.0494, 0, 0.3883], ["S", "2a", 0.3019, 0, 0.3035], ["S", "2a", 0.5443, 0, 0.8753], ["S", "2a", 0.8029, 0, 0.807]], "relaxed_in": "r²SCAN", "starting_structure": "a calculated one from the Materials Project"}, "ground_state": {"method": "r²SCAN", "program": "dft", "energy_above_hull_meV_per_atom": 0, "magnetic_order": "none"}, "notes_on_the_results": {"notes": ["The direction of the lowest principal value lies 2° from the normal to b and c.", "The conductivity would be 5% higher without four-phonon scattering, and 1% lower in the relaxation-time approximation.", "Our own correction for the longest sound waves, which phono3py's mesh samples poorly, gives 12% of the conductivity.", "By the fitted force constants, the lowest optical mode at Γ is 106 cm⁻¹, with 79% of its kinetic energy on Zr (42% on Zr1 and 37% on Zr2), 11% on S and 10% on Ni; and the lowest mode of the waves that double the cell, at the zone-boundary point q = (1, 0, 0), is 47 cm⁻¹, moving the atoms mostly along c, with 54% of its kinetic energy on Zr (28% on Zr2 and 26% on Zr1), 32% on S and 14% on Ni. A mode can be low because its atoms are heavy, so these shares needn't show which atom is held most loosely.", "A separate calculation of its harmonic spectrum, by frozen waves, found no imaginary mode at its own wavevectors.", "The remaining notes are on the crystal's structure and ground state.", "In r²SCAN, a gap as narrow as this crystal's is often half the real one, or less."]}, "run_times": {"this_property": ["Drawing of randomly displaced supercells: 1 s on 4 vCPUs (AMD EPYC).", "r²SCAN single point, 210 runs: from 6 s (21 atoms, 36 k-points) to 41 s (35 atoms, 60 k-points) on 16 vCPUs (AMD EPYC), summing to 57 min.", "phono3py and FourPhonon, phonon Boltzmann transport with three-phonon scattering and randomly sampled four-phonon processes, after a fit of force constants to given forces (7 atoms, 1,530 three-phonon q-points): 8.2 min on 16 vCPUs (AMD EPYC).", "Together these used 17 vCPU-hours."]}}